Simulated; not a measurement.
{"formula": "Rb2UOs3O12", "space_group": "C2", "property": "magnetic ground state among collinear orders", "method": {"name": "r²SCAN", "program": "dft", "known_error": "On oxides and halides that come out as metals without a U in our tests, it told rightly whether a magnet has a net moment or is an antiferromagnet in 25 of 44, and gave moments to 32 of 38 that have no magnetic order. Its competing phases and elements may have used any of our builds. Put on one zero, their energies agreed within 0.13 meV per atom in nine of ten, but about one magnetic run in fifty ended in another state."}, "notes": ["The moments are spins alone, and a site's is that within a sphere whose radius is about 0.4 of its atom's shortest bond. That holds only a third to three quarters of a 4d or 5d ion's spin.", "A label such as Os1 counts that element's sites, in the structure's order.", "The values with spin–orbit coupling rest on a further run, with no atom moved and the spins started along c. All the others leave it out.", "Without a U, r²SCAN can turn an insulating oxide or halide with moments into a metal.", "The magnetic orders were compared without spin–orbit coupling, which is strong on Os, and can change which is lowest.", "r²SCAN can give a metal moments that are too large, or that the real one lacks, and can choose the wrong order."], "caution": "Some of these results are doubtful; see the notes after them.", "structure": {"cell": {"a": 12.42, "b": 7.211, "c": 7.464, "beta": 123.79}, "sites": [["Rb", "4c", 0.1142, 0, 0.8513], ["U", "2a", 0, 0.4823, 0], ["Os", "2b", 0, 0.4784, 0.5], ["Os", "4c", 0.2496, 0.2303, 0.5006], ["O", "4c", 0.075, 0.4758, 0.8092], ["O", "4c", 0.1147, 0.28, 0.5421], ["O", "4c", 0.1178, 0.6605, 0.5348], ["O", "4c", 0.1301, 0.2738, 0.1911], ["O", "4c", 0.1324, 0.6875, 0.1881], ["O", "4c", 0.1949, 0.9785, 0.4626]], "relaxed_in": "r²SCAN", "starting_structure": "a calculated one from the Alexandria database"}, "values": {"magnetic_order": "antiferromagnetic", "kind_of_order_is_decided_in_this_method": true, "net_moment_μB_per_formula_unit": 0.0, "site_moments_μB": {"Os1": [0.61, -0.61], "Os2": [0.69, -0.69], "O2": [0.06, -0.06], "O4": [0.05, -0.05], "O5": [0.03, -0.03], "O1": [0.05, -0.05]}, "with_spin_orbit": {"sizes_of_spin_moments_μB": {"Os": 0.61}}, "without_it_on_the_same_k_points": {"sizes_of_spin_moments_μB": {"Os": 0.67}}, "list_of_orders": [{"order": "spins opposed in 2/3 of the Os–Os pairs at 3.59 Å, 2/3 at 6.22 Å and 2/3 at 6.53 Å", "energy_meV_per_magnetic_atom": -25}, {"order": "spins opposed in 2/3 of the Os–Os pairs at 3.59 Å, 2/3 at 6.22 Å and 1/3 at 6.53 Å", "energy_meV_per_magnetic_atom": -17.0}, {"order": "the ground state's order (spins opposed in 2/3 of the Os–Os pairs at 3.59 Å, 1/3 at 6.22 Å and 1/3 at 6.53 Å)", "energy_meV_per_magnetic_atom": -11.0}, {"order": "no moments", "energy_meV_per_magnetic_atom": 0}]}, "ground_state": {"method": "r²SCAN", "program": "dft", "energy_above_hull_meV_per_atom": 0}, "notes_on_the_results": {"notes": ["By their coarse meshes of k-points, the list's energies can be several meV off.", "The crystal's relaxation began in space group R-3m with 18 atoms in the primitive cell, and didn't keep that symmetry.", "Spins are parallel out to 3.58 Å, and opposed in all of the Os1–Os2 pairs at 3.60 Å and in all of the Os2–Os2 pairs at 3.61 Å. The spins form (010) layers 1.8 Å apart, two up and two down. The pairs that O bridges at over 140° are Os–O–Os at 3.60 Å (144 to 148°), all opposed.", "This is the lowest state found from eight collinear starts. The list's distances and energies, per Os, are from rougher runs with fewer k-points, on the structure relaxed from parallel spins. With the two compared states relaxed and with the full k-points, this state lies 43 meV per Os below the state without moments. The order that is lowest in the list ends 14.2 meV per Os above this one.", "This order ends lower than in the list, after a relaxation that shifts atoms by up to 0.16 Å."]}}